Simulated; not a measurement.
{"material": "amorphous SiO₂/largely crystalline HfO₂ with an oxide layer of 75% Sm and 25% Al", "family": "dipole layers between amorphous silica and largely crystalline hafnia", "design": {"dopant": "Sm", "codopant": "Al", "share": 25}, "added_cations_1e14_per_cm2": {"Al": 1.81, "Sm": 5.44}, "method": "Learned potentials made this structure. NEP89 quenched the two films, and PET-MAD relaxed them, and then, with every mass set to 25 u, melted the middle of the stack at 5000 K, held it at 3200 K for 4.5 ps, cooled it to 1400 K in 9 ps and then to 100 K, and relaxed it. r²SCAN in our DFT code at 500 eV (PAW, Γ point, dipole correction) then relaxed it for up to 12 steps, towards 0.12 eV/Å. Atoms tagged 0 stayed where the potentials put them, and those tagged 2 moved as one body. The undoped stacks' and crystalline oxides' values were calculated beforehand in our DFT code, with the same PAW files. A threshold shift is the vacuum step of a blank, which is the same stack with a layer of HfO₂, less this stack's. The learned potential is poor for open 4f shells, so it melted Y in place of Sm, and only the DFT relaxation tells the two apart. There Sm is trivalent, with its 4f electrons held in the core, so their levels are left out of the gap.", "check_against_measurements": "This method missed its check: for six elements, differences between mean shifts were 0.32 V off, where 0.25 was allowed and predicting no change gives 0.44. That supports a large change's direction, and not its size. The other quantities are unchecked. Measured with Al alone, in other stacks: +40 mV for each 10¹⁴/cm² (Suarez-Segovia et al., IEEE Electron Device Letters), and +0.12 V for 0.56 nm of its oxide (Zheng et al., IEEE Transactions on Electron Devices, 2022). No measured shift was compared for Sm.", "limits": "There is no silicon channel, gate metal or fixed charge, and the layer was put at the interface by hand. The potentials have no explicit long-range electrostatics. PET-MAD's energies favour large dipoles more than r²SCAN's do, so it probably exaggerates differences between layers. The slab's free faces can set its gap. The melt's height is fixed by an assumed volume for each oxide, which the added thickness mostly repeats.", "note": "This is one small glass. Its step scatters from glass to glass by 0.6 to 1.2 V, depending on the layer, so only the mean of many is a prediction. A state's shares are as our DFT code divides it among the atoms, and another division would give other shares.", "caution": "Some of these results are doubtful; see the notes after them.", "zero_of_the_shifts": "The blank only adds HfO₂ to HfO₂, which should shift nothing, yet its vacuum step lies 0.26 ± 0.05 V from that of the stack with no layer, for an unknown cause. So the zero of these shifts is unsure by about that much, and those from the blank were mostly more negative than the measured ones.", "threshold_shift_of_all_cells_V": {"mean": -0.41, "standard_error": 0.08, "cells": 128, "mean_from_the_stack_with_no_layer": -0.145}, "r2SCAN": {"vacuum_step_hafnia_less_silica_eV": -1.259, "slab_gap_eV": 3.803, "highest_filled_state_shares": {"O": 0.94, "Si": 0.0, "Hf": 0.03, "Sm": 0.01, "Al": 0.01}, "lowest_empty_state_shares": {"O": 0.4, "Si": 0.0, "Hf": 0.6, "Sm": 0.0, "Al": 0.0}, "threshold_shift_V": 0.156, "largest_force_left_eV_per_angstrom": 0.107, "dopants": {"Al": {"effective_coordination_number": 3.94, "oxygen_bond_angstrom": 1.78, "share_of_its_oxygens_on_Si": 0.67, "share_of_its_oxygens_on_Hf": 0.22}, "Sm": {"effective_coordination_number": 5.3, "oxygen_bond_angstrom": 2.313, "share_of_its_oxygens_on_Si": 0.54, "share_of_its_oxygens_on_Hf": 0.5}}, "Si_O_Si_bridges": 40, "oxygens_on_one_Si": 16, "O_O_bonds": 0}, "structure_from_the_learned_potentials": {"cell_angstrom": [10.5, 10.5, 29.0], "elements": "O Si O Si O O Si Si O Si O Si O O O O Si O O O O Si Si O O O Si O O O O O Si O O O O Si O O O O Si O O Si Si Si O O O Si O O Si O O O O O O Si Si O O O O O Si Si Si Si O O O O O Hf O Hf O Hf O O O O Hf O O O Hf O O O Hf Hf O O O O O Hf O O O Hf O O O O O Hf Hf Hf Hf Hf Hf O O Hf O O O O Hf Hf O Hf O O Hf O Hf O O O O Hf Hf Hf O O O O Sm Sm O O Al Al Sm O O O Sm O O Sm Sm O O O O O", "tags": "11000111100000111010100001100110101010001001010000001100100111111111110012121112111122121221121111122122122212211212212221221212222211112212121111111111111111111111", "positions_angstrom": [[4.108, 9.651, 15.473], [9.316, 8.603, 12.927], [5.775, 4.204, 5.527], [0.482, 7.724, 6.17], [7.397, 4.171, 7.537], [2.959, 3.639, 9.9], [6.176, 1.066, 10.358], [10.241, 0.044, 10.96], [9.754, 9.652, 14.045], [7.151, 4.893, 6.09], [1.87, 5.605, 8.406], [2.647, 4.184, 8.416], [4.549, 8.046, 6.428], [10.038, 4.964, 7.402], [6.978, 2.408, 9.66], [6.936, 5.227, 10.373], [6.276, 6.579, 9.886], [0.224, 9.252, 5.626], [7.477, 7.733, 9.783], [6.677, 8.81, 7.541], [6.535, 0.996, 11.913], [1.114, 0.074, 6.078], [10.056, 5.0, 5.77], [2.691, 8.866, 8.331], [0.391, 0.531, 7.447], [4.724, 3.282, 11.913], [3.732, 2.571, 10.844], [0.072, 7.45, 7.746], [1.223, 1.496, 5.297], [10.4, 6.189, 9.984], [9.5, 4.119, 12.269], [8.544, 4.627, 5.266], [2.344, 9.003, 9.903], [0.797, 4.043, 5.29], [0.25, 0.95, 12.176], [3.434, 2.932, 5.582], [6.692, 10.272, 9.583], [5.918, 7.465, 7.059], [4.088, 4.281, 7.68], [10.306, 6.548, 5.288], [9.119, 9.508, 11.525], [8.363, 1.619, 7.632], [0.286, 5.98, 8.426], [6.592, 3.772, 13.56], [2.669, 10.062, 6.132], [5.144, 3.138, 13.518], [9.507, 0.617, 8.254], [7.537, 9.067, 8.887], [5.611, 6.534, 8.351], [2.092, 7.518, 6.118], [8.942, 9.605, 8.359], [4.738, 3.371, 6.484], [1.088, 3.003, 13.535], [9.707, 1.067, 9.81], [7.131, 2.637, 8.021], [1.788, 3.089, 7.544], [10.478, 7.522, 12.374], [5.706, 2.26, 7.254], [6.842, 6.506, 6.122], [5.14, 7.035, 10.949], [3.61, 9.427, 10.776], [0.363, 4.432, 12.99], [3.251, 8.411, 14.828], [3.987, 8.302, 13.323], [4.625, 1.488, 10.029], [2.162, 7.477, 10.78], [10.082, 8.651, 16.709], [0.955, 9.729, 10.215], [1.582, 1.547, 12.864], [0.774, 6.64, 11.288], [1.808, 2.898, 5.906], [3.081, 8.616, 6.766], [0.378, 5.842, 18.006], [2.06, 9.083, 23.73], [0.054, 3.373, 18.914], [5.56, 9.081, 23.726], [7.186, 5.511, 18.029], [0.327, 6.97, 19.688], [2.009, 5.427, 20.101], [3.811, 2.683, 23.292], [2.462, 2.545, 19.043], [3.845, 1.142, 19.569], [5.896, 6.223, 15.605], [5.069, 1.6, 14.134], [3.813, 4.153, 21.901], [7.312, 4.152, 21.91], [5.772, 4.127, 18.528], [2.069, 6.64, 23.674], [0.035, 0.435, 17.847], [0.31, 4.156, 21.913], [7.309, 2.679, 23.297], [4.907, 3.461, 16.857], [4.202, 0.59, 17.709], [9.059, 6.639, 23.682], [4.207, 5.193, 15.92], [0.486, 1.461, 19.465], [5.338, 7.917, 19.073], [7.519, 8.075, 17.655], [5.621, 5.534, 20.099], [2.064, 3.831, 23.722], [7.314, 1.426, 21.71], [7.541, 7.299, 15.541], [3.818, 6.681, 21.716], [0.302, 1.43, 21.715], [3.27, 6.986, 15.632], [5.563, 5.27, 22.198], [0.308, 9.401, 21.916], [7.313, 6.679, 21.719], [8.993, 6.114, 16.209], [3.809, 9.401, 21.909], [9.058, 3.83, 23.73], [9.084, 4.545, 17.77], [1.851, 4.31, 18.402], [3.811, 7.932, 23.303], [3.77, 6.84, 19.607], [0.31, 7.934, 23.31], [9.06, 5.271, 22.206], [2.048, 0.251, 20.098], [5.561, 1.387, 23.662], [7.31, 7.931, 23.306], [3.809, 1.426, 21.71], [9.078, 0.528, 19.995], [7.312, 9.398, 21.912], [5.562, 6.637, 23.676], [9.03, 9.545, 18.143], [0.308, 2.683, 23.3], [5.601, 0.104, 20.088], [5.561, 0.015, 22.193], [0.312, 6.682, 21.724], [9.058, 9.082, 23.734], [2.058, 0.018, 22.199], [5.558, 3.829, 23.723], [7.31, 6.908, 19.436], [2.201, 0.669, 14.022], [7.647, 3.112, 18.571], [2.085, 7.86, 19.276], [2.058, 1.391, 23.667], [9.058, 0.018, 22.2], [7.173, 1.411, 19.575], [2.063, 5.272, 22.2], [7.359, 0.228, 17.962], [9.056, 1.388, 23.673], [3.85, 5.405, 18.144], [9.024, 5.648, 19.954], [3.621, 1.639, 15.838], [5.733, 10.077, 13.695], [6.7, 9.22, 15.39], [0.439, 5.097, 14.46], [0.844, 3.529, 15.5], [3.866, 7.909, 11.617], [7.516, 3.687, 11.651], [2.59, 1.807, 11.651], [8.088, 7.727, 13.552], [3.981, 3.896, 14.393], [0.624, 6.802, 15.911], [1.348, 5.314, 12.012], [9.203, 8.202, 19.63], [5.646, 9.418, 17.37], [0.556, 10.412, 15.546], [1.658, 8.624, 14.903], [9.787, 3.508, 16.315], [2.084, 4.579, 16.386], [5.363, 2.584, 19.691], [1.538, 2.003, 16.078]]}, "structure_after_r2SCAN": {"cell_angstrom": [10.5, 10.5, 29.0], "elements": "O Si O Si O O Si Si O Si O Si O O O O Si O O O O Si Si O O O Si O O O O O Si O O O O Si O O O O Si O O Si Si Si O O O Si O O Si O O O O O O Si Si O O O O O Si Si Si Si O O O O O Hf O Hf O Hf O O O O Hf O O O Hf O O O Hf Hf O O O O O Hf O O O Hf O O O O O Hf Hf Hf Hf Hf Hf O O Hf O O O O Hf Hf O Hf O O Hf O Hf O O O O Hf Hf Hf O O O O Sm Sm O O Al Al Sm O O O Sm O O Sm Sm O O O O O", "tags": "11000111100000111010100001100110101010001001010000001100100111111111110012121112111122121221121111122122122212211212212221221212222211112212121111111111111111111111", "positions_angstrom": [[4.192, 9.728, 15.386], [9.288, 8.572, 12.852], [5.775, 4.204, 5.527], [0.482, 7.724, 6.17], [7.397, 4.171, 7.537], [2.967, 3.652, 9.895], [6.218, 1.096, 10.33], [10.28, 0.074, 10.957], [9.699, 9.55, 14.036], [7.151, 4.893, 6.09], [1.87, 5.605, 8.406], [2.647, 4.184, 8.416], [4.549, 8.046, 6.428], [10.038, 4.964, 7.402], [6.998, 2.418, 9.63], [6.982, 5.214, 10.298], [6.297, 6.567, 9.87], [0.224, 9.252, 5.626], [7.484, 7.737, 9.78], [6.677, 8.81, 7.541], [6.656, 1.109, 11.862], [1.114, 0.074, 6.078], [10.056, 5.0, 5.77], [2.691, 8.866, 8.331], [0.391, 0.531, 7.447], [4.73, 3.343, 11.874], [3.768, 2.59, 10.815], [0.072, 7.45, 7.746], [1.223, 1.496, 5.297], [10.406, 6.193, 9.982], [9.687, 4.138, 12.128], [8.544, 4.627, 5.266], [2.386, 9.044, 9.899], [0.797, 4.043, 5.29], [0.278, 0.956, 12.207], [3.434, 2.932, 5.582], [6.7, 10.269, 9.596], [5.918, 7.465, 7.059], [4.088, 4.281, 7.68], [10.306, 6.548, 5.288], [9.157, 9.522, 11.479], [8.363, 1.619, 7.632], [0.286, 5.98, 8.426], [6.627, 3.895, 13.537], [2.669, 10.062, 6.132], [5.183, 3.256, 13.468], [9.507, 0.617, 8.254], [7.537, 9.067, 8.887], [5.611, 6.534, 8.351], [2.092, 7.518, 6.118], [8.942, 9.605, 8.359], [4.738, 3.371, 6.484], [1.228, 3.053, 13.438], [9.727, 1.087, 9.807], [7.131, 2.637, 8.021], [1.788, 3.089, 7.544], [10.471, 7.499, 12.347], [5.706, 2.26, 7.254], [6.842, 6.506, 6.122], [5.163, 7.0, 10.938], [3.684, 9.429, 10.741], [0.512, 4.461, 12.897], [3.311, 8.51, 14.754], [4.041, 8.318, 13.27], [4.669, 1.506, 10.015], [2.169, 7.532, 10.753], [10.232, 8.755, 16.785], [1.017, 9.802, 10.218], [1.654, 1.575, 12.806], [0.806, 6.667, 11.254], [1.808, 2.898, 5.906], [3.081, 8.616, 6.766], [0.439, 5.953, 17.957], [2.145, 9.227, 23.665], [0.13, 3.507, 18.853], [5.646, 9.225, 23.661], [7.266, 5.647, 17.978], [0.407, 7.105, 19.624], [2.099, 5.55, 20.038], [3.896, 2.828, 23.227], [2.539, 2.675, 18.945], [3.918, 1.293, 19.518], [5.92, 6.397, 15.598], [5.128, 1.711, 14.037], [3.898, 4.297, 21.836], [7.398, 4.296, 21.845], [5.857, 4.262, 18.464], [2.154, 6.784, 23.61], [0.082, 0.59, 17.816], [0.395, 4.3, 21.848], [7.395, 2.823, 23.232], [5.007, 3.613, 16.783], [4.223, 0.697, 17.678], [9.145, 6.783, 23.616], [4.257, 5.323, 15.868], [0.568, 1.602, 19.409], [5.44, 8.012, 19.083], [7.641, 8.184, 17.629], [5.692, 5.639, 20.041], [2.149, 3.976, 23.657], [7.4, 1.571, 21.646], [7.59, 7.401, 15.469], [3.904, 6.826, 21.651], [0.388, 1.574, 21.65], [3.304, 7.116, 15.611], [5.648, 5.415, 22.133], [0.393, 9.546, 21.851], [7.399, 6.824, 21.654], [9.042, 6.241, 16.129], [3.894, 9.545, 21.844], [9.144, 3.975, 23.665], [9.147, 4.666, 17.713], [1.916, 4.442, 18.341], [3.897, 8.077, 23.238], [3.848, 6.947, 19.553], [0.395, 8.079, 23.245], [9.146, 5.416, 22.141], [2.128, 0.395, 20.039], [5.647, 1.532, 23.597], [7.396, 8.076, 23.241], [3.895, 1.571, 21.645], [9.153, 0.654, 19.948], [7.398, 9.543, 21.847], [5.647, 6.781, 23.611], [9.106, 9.67, 18.144], [0.394, 2.828, 23.235], [5.681, 0.241, 20.016], [5.647, 0.159, 22.128], [0.398, 6.826, 21.659], [9.144, 9.227, 23.669], [2.144, 0.163, 22.134], [5.643, 3.974, 23.658], [7.395, 7.028, 19.394], [2.294, 0.744, 13.982], [7.72, 3.239, 18.505], [2.175, 7.974, 19.208], [2.144, 1.536, 23.602], [9.144, 0.163, 22.135], [7.254, 1.545, 19.507], [2.149, 5.416, 22.135], [7.453, 0.365, 17.904], [9.142, 1.533, 23.608], [3.923, 5.533, 18.066], [9.113, 5.773, 19.9], [3.671, 1.782, 15.794], [5.845, 10.126, 13.588], [6.85, 9.331, 15.35], [0.489, 5.125, 14.36], [0.871, 3.641, 15.446], [3.902, 7.903, 11.579], [7.635, 3.664, 11.629], [2.62, 1.762, 11.553], [7.998, 7.738, 13.403], [4.03, 4.037, 14.329], [0.731, 6.904, 15.813], [1.494, 5.39, 11.966], [9.289, 8.335, 19.634], [5.689, 9.506, 17.333], [0.541, 10.531, 15.484], [1.724, 8.744, 14.752], [9.814, 3.637, 16.249], [2.134, 4.687, 16.319], [5.446, 2.717, 19.613], [1.526, 2.127, 16.024]]}, "notes_on_the_results": {"known_limit": "Where our DFT code holds a lanthanide's 4f shell in the core, it uses pslibrary's PAW files with an added f projector. That projector was set by agreement with VASP, so a repeat in VASP isn't wholly independent. "}, "run_times": ["melt and quench of 2 cells with the learned potential PET-MAD, 64 runs (164 atoms): 2,030 to 4,439 s each on 4 vCPUs (AMD EPYC, Intel Xeon).", "r²SCAN relaxation in our DFT code, 128 runs (164 atoms): 111 to 1,265 s each on 16 vCPUs (AMD EPYC, Intel Xeon).", "HSE06 single point in our DFT code, 4 runs (164 atoms): 467 to 897 s each on 16 vCPUs (AMD EPYC, Intel Xeon)."]}